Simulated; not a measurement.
{"formula": "HfRhIrGa", "space_group": "I-4m2", "property": "relaxed structure and formation energy", "method": {"name": "r²SCAN", "program": "dft", "known_error": "On alloys and other crystals with few anions or none in our tests, it missed measured formation enthalpies by 0.05 eV per atom and volumes by 1.5% on average. Its competing phases and elements may have used any of our builds. Put on one zero, their energies agreed within 0.13 meV per atom in nine of ten, but about one magnetic run in fifty ended in another state."}, "notes": ["A learned potential took the relaxation's first steps, and DFT finished it. No distortion of lower symmetry was looked for, except any that an order of spins or orbitals brings, so the crystal may be unstable against one.", "The values with spin–orbit coupling rest on a further run, with no atom moved. All the others leave it out.", "The hull is built from a list of measured and predicted phases of these elements, in the same method. Most of those were relaxed by a learned potential and then loosely by DFT, which in a few left the potential's cell as it was.", "In our tests the cohesive energies of 22 transition metals missed by 0.4 eV per atom on average, and a compound carries its elements' errors in proportion.", "The states at the Fermi level are averaged over about 0.1 eV.", "The formation energy is relative to hcp Hf, fcc Rh, fcc Ir and α-Ga.", "Our list of phases has no other structure of this formula, so none was compared."], "values": {"formation_energy_eV_per_atom": -0.941, "energy_above_hull_meV_per_atom": 0, "cohesive_energy_eV_per_atom": 6.38, "band_gap_eV": 0.0, "states_at_fermi_level_per_eV_per_atom": 0.21, "unenhanced_sommerfeld_coefficient_mJ_per_K2_per_mol_of_atoms": 0.49, "density_g_per_cm3": 14.61, "volume_Å3_per_atom": 15.44, "magnetic_order": "none", "list_of_orders": [{"order": "parallel spins (0.4 μB on Rh and 0.2 μB on Ir)", "energy_meV_per_magnetic_atom": 0}, {"order": "spins opposed in 2/3 of the Rh–Rh pairs at 4.45 Å (0.4 μB on Rh)", "energy_meV_per_magnetic_atom": 4.5}, {"order": "no moments", "energy_meV_per_magnetic_atom": 9.0}], "formation_energy_with_spin_orbit_eV_per_atom": -0.935, "band_gap_with_spin_orbit_eV": 0.0, "states_at_fermi_level_with_spin_orbit_per_eV_per_atom": 0.22, "dimensions_of_bonding": 3, "is_polar": false, "nearest_neighbours_Å": {"Hf–Ir": 2.73, "Hf–Rh": 2.73, "Rh–Ga": 2.73}, "neighbours": {"Hf": "4 Rh at 2.73 Å, 4 Ir at 2.73 Å and 4 Ga at 2.97 Å [cuboctahedron]", "Rh": "4 Hf at 2.73 Å, 4 Ga at 2.73 Å and 4 Ir at 2.97 Å [cuboctahedron]", "Ir": "4 Hf at 2.73 Å, 4 Ga at 2.73 Å and 4 Rh at 2.97 Å [cuboctahedron]", "Ga": "4 Rh at 2.73 Å, 4 Ir at 2.73 Å and 4 Hf at 2.97 Å [cuboctahedron]"}, "lowest_mixture_of_other_formulas": [{"formula": "Ir2HfGa", "space_group": "I4/mmm", "share_of_atoms": 0.5, "formation_energy_eV_per_atom": -0.88, "structure_is_from": "OQMD"}, {"formula": "Rh2HfGa", "space_group": "I4/mmm", "share_of_atoms": 0.5, "formation_energy_eV_per_atom": -0.979, "structure_is_from": "OQMD"}], "energy_above_that_mixture_meV_per_atom": -11}, "structure": {"cell": {"a": 4.204, "c": 6.988}, "sites": [["Hf", "2a", 0, 0, 0], ["Rh", "2c", 0, 0.5, 0.25], ["Ir", "2d", 0, 0.5, 0.75], ["Ga", "2b", 0, 0, 0.5]], "relaxed_in": "r²SCAN", "before_relaxation": {"source": "a calculated one from the Alexandria database", "space_group": "F-43m", "cell": {"a": 6.333}, "sites": [["Hf", "4a", 0, 0, 0], ["Rh", "4c", 0.25, 0.25, 0.25], ["Ir", "4d", 0.75, 0.75, 0.75], ["Ga", "4b", 0.5, 0.5, 0.5]]}}, "notes_on_the_results": {"notes": ["The crystal's relaxation began in space group F-43m with 4 atoms in the primitive cell, and didn't keep that symmetry.", "The relaxed crystal is itself among the listed phases, one from Alexandria.", "This is the lowest state found from nine collinear starts. The list's distances and energies, per Rh or Ir atom, are from rougher runs with fewer k-points, on the structure relaxed from parallel spins. With the two compared states relaxed and with the full k-points, this state lies 115 meV per Rh or Ir atom below parallel spins."]}, "run_times": {"relaxation_and_ground_state": ["The learned potential PET-MAD, first guess at the structure, which DFT may not use (4 atoms): 14 s on 4 vCPUs (AMD EPYC).", "r²SCAN single point, 19 runs: from 6 s (4 atoms, 8×8×8 k-mesh, light settings) to 49 s (16 atoms, 128 k-points, spin-polarised, light settings) on 4 vCPUs (Intel Xeon), summing to 6.1 min.", "r²SCAN single point, 4 runs (8 atoms, 1,728 k-points, spin-polarised): 36 to 53 s each on 16 vCPUs, summing to 3.1 min.", "r²SCAN relaxation, 3 runs (4 atoms): from 10 s (9×9×9 k-mesh, 4 steps) to 23 s (15×15×15 k-mesh, 3 steps) on 4 vCPUs (Intel Xeon), summing to 52 s.", "r²SCAN relaxation, 7 runs (spin-polarised): from 12 s (4 atoms, 3,456 k-points, 2 steps) to 2.2 min (8 atoms, 1,728 k-points, 9 steps) on 16 vCPUs (Intel Xeon), summing to 7.8 min.", "r²SCAN single point (8 atoms, 256 k-points, spin-polarised, light settings): 65 s on 4 vCPUs (Intel Xeon).", "r²SCAN single point with band energies (4 atoms, 800 k-points, bands at 301 k-points): 32 s on 4 vCPUs (Intel Xeon).", "r²SCAN single point with density of states (4 atoms, 14×14×14 k-mesh): 42 s on 4 vCPUs (Intel Xeon).", "r²SCAN+SOC single point with density of states (4 atoms, 14×14×14 k-mesh): 40 s on 16 vCPUs (Intel Xeon).", "Together these used 3.7 vCPU-hours."]}}